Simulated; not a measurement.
{"formula": "SrGeO3", "space_group": "P2_1/c", "property": "band gap under pressure", "method": {"name": "r²SCAN, from cells of slightly less and more volume with the shape and atoms relaxed, at 0 K", "program": "dft", "known_error": "In our tests of r²SCAN on nine mostly stiff crystals without moments, the gap's dE/d ln V was on average 1.0 eV from the measured one and its dE/dP 7 meV per GPa, though a soft crystal's error per GPa can be many times that."}, "notes": ["The remaining notes are on the crystal's structure and ground state.", "The gap in r²SCAN is typically 20 to 30% too narrow, by our tests."], "caution": "Some of these results are doubtful; see the notes after them.", "values": {"gap_slope_with_pressure_meV_per_GPa": 8.9, "gap_slope_with_log_volume_eV": -0.39, "least_direct_gap_slope_with_log_volume_eV": -0.77, "hydrostatic_bulk_modulus_GPa": 44.1}, "measured": ["Measured on SrGeO3 (Pm-3m): bulk modulus 203 GPa (powder, synchrotron X-ray diffraction at 22-55 GPa).", "Measured on SrGeO3 (Pm-3m): bulk modulus 194 GPa (powder X-ray diffraction in a diamond anvil cell)."], "structure": {"cell": {"a": 6.873, "b": 5.049, "c": 10.247, "beta": 117.75}, "sites": [["Sr", "4e", 0.2163, 0.2378, 0.137], ["Ge", "4e", 0.4096, 0.7502, 0.498], ["O", "4e", 0.1763, 0.7419, 0.0245], ["O", "4e", 0.3402, 0.0646, 0.8846], ["O", "4e", 0.4525, 0.5509, 0.8683]], "relaxed_in": "r²SCAN", "starting_structure": "a calculated one from the Alexandria database"}, "ground_state": {"method": "r²SCAN", "program": "dft", "energy_above_hull_meV_per_atom": 79, "band_gap_eV": 4.1, "magnetic_order": "none"}, "notes_on_the_results": {"notes": ["With 2% less and more volume (steps of 0.02 in ln V), and the shape and atoms relaxed, the pressure changes by +0.90 and −0.87 GPa, which is a bulk modulus of 44.1 GPa. Each 1% of volume changes a by 0.40%, b by 0.16% and c by 0.82%, and the angles too.", "The r²SCAN gap changes by +6 meV when squeezed and by −10 meV when stretched, so dE/d ln V is −0.39 eV and dE/dP is 8.9 meV per GPa.", "The least direct gap changes by +12 meV when squeezed and by −19 meV when stretched, so its dE/d ln V is −0.77 eV and its dE/dP is 17.4 meV per GPa. The two sides differ, so that slope is rough.", "A slope of under 1 eV in the volume is within the method's error, so even its sign is unsure.", "The remaining notes are on the crystal's structure and ground state.", "The crystal lies 79 meV per atom above another structure of this formula, a measured one (COD 1530475) in space group P-1."]}, "run_times": {"this_property": ["r²SCAN relaxation in a fixed cell, 9 runs (20 atoms, 120 k-points): from 14 s (1 step) to 21 s (4 steps) on 16 vCPUs (AMD EPYC), summing to 2.8 min.", "r²SCAN single point with band energies, 3 runs (20 atoms, 36 k-points): from 9 s (bands at 45 k-points) to 9 s (bands at 56 k-points) on 16 vCPUs (AMD EPYC), summing to 27 s.", "Together these used 51 vCPU-minutes."]}}